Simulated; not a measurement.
{"formula": "Sr2FeSnO6", "space_group": "Fm-3m", "property": "magnetic moments under pressure", "method": {"name": "r²SCAN+U (U = 2.5 eV on Fe), from cells of slightly less and more volume with the shape and atoms relaxed, at 0 K", "program": "dft", "known_error": "In our tests of r²SCAN on three strongly magnetic metals, the net moment's fall with pressure was within 12% of the measured one in two of them, but three times too small in YFe₂, and in 29 crystals whose d ln m/d ln V was 1 or more, another meta-GGA found no magnetic order in half, and typically differed by a factor of two in the rest."}, "notes": ["The values leave out spin–orbit coupling.", "The remaining notes are on the crystal's structure and ground state.", "r²SCAN+U can choose the wrong magnetic order, or give one to a crystal that really has none."], "caution": "The crystal's structure or ground state is in some doubt; see the notes after the results.", "values": {"log_moment_slope_with_log_volume": 0.31, "hydrostatic_bulk_modulus_GPa": 159}, "structure": {"cell": {"a": 7.924}, "sites": [["Sr", "8c", 0.25, 0.25, 0.25], ["Fe", "4a", 0, 0, 0], ["Sn", "4b", 0.5, 0.5, 0.5], ["O", "24e", 0.2439, 0, 0]], "relaxed_in": "r²SCAN+U (U = 2.5 eV on Fe)", "starting_structure": "a calculated one from the Alexandria database"}, "ground_state": {"method": "r²SCAN+U", "program": "dft", "energy_above_hull_meV_per_atom": 61, "magnetic_order": "ferromagnetic"}, "notes_on_the_results": {"notes": ["With 2% less and more volume (steps of 0.02 in ln V), and the shape and atoms relaxed, in the same magnetic order, the pressure changes by +3.33 and −3.03 GPa, which is a bulk modulus of 159 GPa.", "The integral of the spin density's size, which is 0.44 μB per atom, changes by −0.62% when squeezed and by +0.63% when stretched, so d ln m/d ln V is 0.31. The net moment doesn't change.", "The remaining notes are on the crystal's structure and ground state.", "Another structure of this formula, one from the Materials Project in space group Cmmm, lies 20 meV per atom below the crystal.", "The Fe ions lie on a symmetry axis and, by a rough count from the net moment, may have their d level partly filled, and no run started from a Jahn–Teller distortion that alternates from ion to ion. So r²SCAN+U could have missed a gap that needs such a distortion, or an order of the orbitals or charges.", "The crystal comes out as a metal with its U, which suits insulators: a U favours moments, and an order of charges or orbitals that would open a gap can be missed."]}, "run_times": {"this_property": ["r²SCAN+U relaxation in a fixed cell, 3 runs (10 atoms, 9×9×9 k-mesh, spin-polarised): from 8 s (1 step) to 16 s (3 steps) on 16 vCPUs (AMD EPYC), summing to 36 s."]}}